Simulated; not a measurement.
{"formula": "CaP7", "space_group": "P2_1/c", "property": "Seebeck coefficient against doping and temperature", "of": {"carriers": "electrons"}, "method": {"name": "Boltzmann equation at a constant relaxation time, on HSE06's bands with spin–orbit coupling, as our own script fitted them to its levels and r²SCAN's", "program": "The DFT code and BoltzTraP2 26.3.1", "known_error": "In our only tests with gaps over 1 eV in r²SCAN, on three oxides and TiCoSb, whose gaps reach 2.2 eV, it fell short of all 14 measured coefficients, typically by a third. Our checks add no k-points between the lines that a note describes, so a value can occasionally be off by several times what they show, above all where many bands cross near an edge, as in a supercell."}, "notes": ["Each mass is that of one parabolic band with as many electrons and the same conductivity or Seebeck coefficient.", "The values without an axis are for grains of all orientations side by side. In so low a symmetry the axes are the conductivity's principal ones, which are found anew at each doping and temperature.", "While one sign of carrier conducts, the coefficient depends on how the relaxation time changes with energy, and not on its length. The second set of values has scattering in proportion to the density of states, which in doped crystals missed measurements by more, nearly always falling short, and sometimes had the wrong sign.", "The highest power factor is sought among the dopings of 10¹⁷ to 10²¹ per cm³ that give the coefficient the carriers' own sign, and leave the Fermi level within 0.5 eV of the gap.", "Doping only moves the Fermi level in the static crystal's bands, which is crude at 10²¹ per cm³. Phonon drag and polarons are left out, and whether the crystal can be so doped or so heated isn't calculated.", "The remaining notes are on the crystal's structure and ground state.", "The gap in r²SCAN is typically 20 to 30% too narrow, by our tests."], "structure": {"cell": {"a": 10.416, "b": 5.698, "c": 13.187, "beta": 122.76}, "sites": [["Ca", "4e", 0.2411, 0.1054, 0.2769], ["P", "4e", 0.0002, 0.5395, 0.9173], ["P", "4e", 0.0437, 0.2014, 0.8636], ["P", "4e", 0.2153, 0.0514, 0.0404], ["P", "4e", 0.223, 0.702, 0.9715], ["P", "4e", 0.3613, 0.5886, 0.2754], ["P", "4e", 0.4193, 0.5608, 0.1388], ["P", "4e", 0.4252, 0.2146, 0.0666]], "relaxed_in": "r²SCAN", "starting_structure": "a guess, made by putting other elements into another crystal's structure, and relaxing or resizing it with learned potentials"}, "values": {"net_doping_per_cm3": [1e+18, 1e+19, 1e+20, 1e+21], "seebeck_coefficient_microvolt_per_K": {"300 K": [-495, -300, -127, -41], "600 K": [-597, -400, -213, -78], "900 K": [-661, -464, -271, -110]}, "seebeck_coefficient_with_scattering_by_density_of_states_microvolt_per_K": {"300 K": [-438, -244, -76, 11], "600 K": [-526, -328, -140, -8], "900 K": [-583, -385, -192, -37]}, "seebeck_coefficient_by_axis_microvolt_per_K": {"best conducting": {"300 K": [-499, -304, -131, -37], "600 K": [-600, -403, -214, -72], "900 K": [-659, -462, -268, -102]}, "second": {"300 K": [-493, -298, -125, -45], "600 K": [-596, -399, -212, -78], "900 K": [-659, -462, -269, -105]}, "third": {"300 K": [-490, -295, -123, -41], "600 K": [-593, -396, -210, -90], "900 K": [-668, -471, -280, -135]}}, "conductivity_over_relaxation_time_1e18_per_ohm_m_s": {"300 K": [0.043, 0.43, 4.0, 23], "600 K": [0.035, 0.35, 3.3, 21], "900 K": [0.027, 0.27, 2.6, 18]}, "conductivity_over_relaxation_time_by_axis_1e18_per_ohm_m_s": {"best conducting": {"300 K": [0.053, 0.53, 5.1, 30], "600 K": [0.045, 0.45, 4.2, 27], "900 K": [0.035, 0.35, 3.3, 23]}, "second": {"300 K": [0.048, 0.48, 4.4, 26], "600 K": [0.039, 0.38, 3.6, 23], "900 K": [0.03, 0.3, 2.8, 20]}, "third": {"300 K": [0.028, 0.27, 2.5, 13], "600 K": [0.022, 0.21, 2.0, 12], "900 K": [0.017, 0.17, 1.6, 12]}}, "undoped_seebeck_coefficient_microvolt_per_K": {"900 K": -224}, "undoped_seebeck_coefficient_with_scattering_by_density_of_states_microvolt_per_K": {"900 K": -518}, "undoped_seebeck_coefficient_by_axis_microvolt_per_K": {"best conducting": {"900 K": -204}, "second": {"900 K": null}, "third": {"900 K": -370}}, "undoped_conductivity_over_relaxation_time_1e18_per_ohm_m_s": {"900 K": 0.00037}, "undoped_conductivity_over_relaxation_time_by_axis_1e18_per_ohm_m_s": {"best conducting": {"900 K": 0.00044}, "second": {"900 K": 0.00043}, "third": {"900 K": 0.00025}}, "undoped_carriers_of_each_sign_per_cm3": {"900 K": 8400000000000000.0}, "fermi_level_above_the_conduction_band_bottom_eV": {"300 K": [-0.08, -0.02, 0.06, 0.24], "600 K": [-0.23, -0.11, 0.02, 0.22], "900 K": [-0.41, -0.23, -0.04, 0.19]}, "conductivity_mass_in_electron_masses": {"300 K": [0.65, 0.66, 0.71, 1.2], "600 K": [0.8, 0.81, 0.86, 1.4], "900 K": [1.0, 1.0, 1.1, 1.5]}, "seebeck_mass_in_electron_masses": {"300 K": [1.0, 1.0, 1.1, 1.4], "600 K": [1.1, 1.1, 1.2, 1.4], "900 K": [1.2, 1.2, 1.2, 1.3]}, "highest_power_factor_over_relaxation_time_1e10_W_per_m_K2_s": {"300 K": 6.5, "600 K": 17, "900 K": 25}, "doping_at_that_power_factor_per_cm3": {"300 K": 9e+19, "600 K": 3e+20, "900 K": 4e+20}, "seebeck_coefficient_at_that_power_factor_microvolt_per_K": {"300 K": -137, "600 K": -145, "900 K": -163}, "gap_of_these_bands_eV": 1.62}, "ground_state": {"method": "r²SCAN", "program": "dft", "energy_above_hull_meV_per_atom": 0, "magnetic_order": "none"}, "notes_on_the_results": {"notes": ["The bands are r²SCAN's, corrected by a fit to HSE06's own levels at 34 k-points. Near the edges the fit misses a point that is left out of it by about 3 meV, on average.", "The bands have a gap of 1.62 eV, against a gap of 1.19 eV in r²SCAN with spin–orbit coupling.", "Within 0.3 eV of their bottom, the conduction bands have minima at a point near k = (0.5, 0.35, 0) (2 valleys) and at a point near k = (0.08, 0, 0.06) (2 valleys, 0.28 eV higher). Here k is in the reciprocal axes of the conventional cell. Valleys with a barrier of under 15 meV between them count as one. Where two bands cross, the interpolation can make the crossing look like a valley.", "The sums count the calculated bands' states within 1.2 eV of the band edges, with BoltzTraP2's limit on the Fermi function's argument (fd._FD_XMAX) set to 60. For the second set, our script finds the mean squared velocity at each energy in bins of 0.005 meV, on up to eight randomly shifted k-meshes.", "BoltzTraP2 interpolated the bands from 2,169 k-points that symmetry leaves distinct, and misses further points near the edges by about 1 meV. The crystal's lattice planes lie up to 11.1 Å apart, so each k-point near a band edge was put on a line of 16 across the zone, at right angles to those planes. As a check, the sums were repeated with lines of half as many, and with a Fourier series that is smoother from one line to the next, each time with other random shifts. That changes the given tables of Seebeck coefficients and conductivities by 4% or less, with a coefficient's size taken as at least 86 μV/K and at most 500. Any that it changes by over 5%, or doesn't give, is null, as is an axis's coefficient wherever its conductivity is. So is any mass or power factor that rests on one, or itself changes by over 10%, or whose best doping isn't settled.", "The undoped values hang on the gap, and the coefficient above all on the assumption that electrons and holes have the same relaxation time. At 900 K they hold only for a perfect crystal, since a real one's defects can outnumber so few carriers. At 300 and 600 K so few carriers cross the gap that they aren't given."]}, "run_times": {"this_property": ["r²SCAN+SOC single point with band energies, 8 runs (32 atoms, 18 k-points): from 24 s (bands at 4 k-points) to 2.5 min (bands at 74 k-points) on 16 vCPUs (Intel Xeon), summing to 11 min.", "Gaussian-process model of a hybrid's correction to the bands, 3 runs: 3 s each on 4 vCPUs (AMD EPYC), summing to 9 s.", "HSE06+SOC single point with band energies, 4 runs (32 atoms, 9 k-points, light settings): from 3.0 min to 4.8 min (both of those: bands at 9 k-points) on 32 vCPUs (Intel Xeon), summing to 15 min.", "r²SCAN+SOC single point with band energies, 25 runs (32 atoms, 18 k-points): from 1.7 min (bands at 75 k-points) to 18 min (bands at 76 k-points) on 16 vCPUs (Intel Xeon), summing to 1.8 h.", "BoltzTraP2, band interpolation and Boltzmann transport, 3 runs (32 atoms, 20 bands): from 29 s (1,093 irreducible k-points) to 43 s (2,169 irreducible k-points) on 4 vCPUs (Intel Xeon), summing to 1.7 min.", "BoltzTraP2, band interpolation and search for valleys (32 atoms, 20 bands, 284 irreducible k-points): 2 s on 4 vCPUs (Intel Xeon).", "Together these used 40 vCPU-hours."]}}